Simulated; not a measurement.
{"formula": "Sc6Mn2Sn", "space_group": "Immm", "property": "magnetic moments under pressure", "method": {"name": "r²SCAN, from cells of slightly less and more volume with the shape and atoms relaxed, at 0 K", "program": "dft", "known_error": "In our tests of r²SCAN on three strongly magnetic metals, the net moment's fall with pressure was within 12% of the measured one in two of them, but three times too small in YFe₂, and in 29 crystals whose d ln m/d ln V was 1 or more, another meta-GGA found no magnetic order in half, and typically differed by a factor of two in the rest."}, "notes": ["The values leave out spin–orbit coupling.", "The remaining notes are on the crystal's structure and ground state.", "r²SCAN can give a metal moments that are too large, or that the real one lacks, and can choose the wrong order."], "caution": "The crystal's structure or ground state is in some doubt; see the notes after the results.", "values": {"log_moment_slope_with_log_volume": 1.17, "hydrostatic_bulk_modulus_GPa": 61.9}, "structure": {"cell": {"a": 8.969, "b": 9.266, "c": 9.46}, "sites": [["Sc", "8l", 0, 0.2151, 0.1888], ["Sc", "8m", 0.2823, 0, 0.2426], ["Sc", "8n", 0.3093, 0.2786, 0], ["Mn", "4e", 0.1312, 0, 0], ["Mn", "4i", 0, 0, 0.3798], ["Sn", "2b", 0, 0.5, 0.5], ["Sn", "2d", 0.5, 0, 0.5]], "relaxed_in": "r²SCAN", "starting_structure": "a calculated one from the Alexandria database"}, "ground_state": {"method": "r²SCAN", "program": "dft", "energy_above_hull_meV_per_atom": 57, "magnetic_order": "antiferromagnetic"}, "notes_on_the_results": {"notes": ["With 2% less and more volume (steps of 0.02 in ln V), and the shape and atoms relaxed, in the same magnetic order, the pressure changes by +1.28 and −1.19 GPa, which is a bulk modulus of 61.9 GPa. Each 1% of volume changes a by 0.29%, b by 0.38% and c by 0.33%.", "The integral of the spin density's size, which is 1.09 μB per atom, changes by −2.39% when squeezed and by +2.30% when stretched, so d ln m/d ln V is 1.17.", "The remaining notes are on the crystal's structure and ground state.", "In its magnetic order, a distortion shifts atoms by up to 0.04 Å, which is averaged out in the structure that is given."]}, "run_times": {"this_property": ["r²SCAN relaxation in a fixed cell, 7 runs (18 atoms, 256 k-points, spin-polarised): from 4.5 min (1 step) to 14 min (4 steps) on 16 vCPUs (Intel Xeon), summing to 59 min."]}}